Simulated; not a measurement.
{"formula": "Ni5PdS8", "space_group": "F-43m", "property": "magnetocrystalline anisotropy and orbital moments", "method": {"name": "r²SCAN with spin–orbit coupling, by second variation with a local stand-in for r²SCAN's exchange–correlation kernel in the spins' response", "program": "dft", "known_error": "We haven't tested its orbital moments against measurements."}, "notes": ["Orbital moments are means over a site's atoms, within atomic spheres, in second variation, and positive where parallel to the atom's spin.", "The finest k-mesh has 216 points, with 124 empty bands and a smearing of 0.1 eV.", "The remaining notes are on the crystal's structure and ground state.", "Without a U, r²SCAN can turn an insulating sulfide or selenide with moments into a metal, as r²SCAN did GaV₄S₈ in our tests, though most such metals had no gap in HSE06 either."], "caution": "The crystal's structure or ground state is in some doubt; see the notes after the results.", "values": {"anisotropy_constant_MJ_per_m3": null, "orbital_moments_μB": {"spins along a": {"Ni1": 0.045, "Ni2": 0.016, "Pd": 0.018}}}, "structure": {"cell": {"a": 9.534}, "sites": [["Ni", "4a", 0, 0, 0], ["Ni", "16e", 0.6249, 0.6249, 0.6249], ["Pd", "4c", 0.25, 0.25, 0.25], ["S", "16e", 0.3889, 0.3889, 0.3889], ["S", "16e", 0.8665, 0.8665, 0.8665]], "relaxed_in": "r²SCAN", "starting_structure": "a calculated one from the Alexandria database"}, "ground_state": {"method": "r²SCAN", "program": "dft", "energy_above_hull_meV_per_atom": 32, "magnetic_order": "ferrimagnetic"}, "notes_on_the_results": {"notes": ["In the calculated order, spins are parallel out to 3.37 Å, and opposed in all of the Ni1–Ni2 pairs at 3.95 Å. An element's sites are numbered as they come in the structure. The real crystal's pattern can be another.", "Spin–orbit coupling is added to the collinear state by second variation. In r²SCAN the spin moments within atomic spheres are Ni1 −0.55, Ni2 0.33, Pd −0.13 μB.", "The crystal and its order are cubic, so to second order in the coupling no direction is favoured. The fourth-order constant that is left isn't calculated. In a metal it is usually some hundredths of a MJ/m³, but can be much more where an atom has a large orbital moment.", "The remaining notes are on the crystal's structure and ground state.", "DFT often gives a metal weak moments that the real one lacks, so this one's may not be real."]}, "run_times": {"this_property": ["r²SCAN single point with force-theorem magnetic anisotropy (14 atoms, 6×6×6 k-mesh, spin-polarised): 2.2 min on 4 vCPUs (AMD EPYC)."]}}